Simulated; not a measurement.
{"title": "Ligand's swap with surface hydrogen, on Si(100)-(2×1), with one H on each dimer atom: SiH(NMe₂)₃ swaps NMe₂ for the hydrogen of Si–H", "sort": "ligand's swap with surface hydrogen", "process": "Steps of this sort occur in area-selective deposition. These molecules and this surface are one of many combinations that were calculated for comparison, and need not be a working process.", "equation": "Si–H* + SiH(NMe₂)₃ → Si–NMe₂* + SiH₂(NMe₂)₂", "notation": "A star marks what is bound to the surface. NMe₂ is dimethylamido.", "surface": "Si(100)-(2×1), with one H on each dimer atom", "molecules": ["SiH(NMe₂)₃, tris(dimethylamino)silane (3DMAS)"], "series": [{"series": "on several surfaces: SiH(NMe₂)₃ swaps NMe₂ for the hydrogen of X–H", "what_changes": "the surface", "here": "Si(100)-(2×1), with one H on each dimer atom"}, {"series": "on Si(100)-(2×1), with one H on each dimer atom: SiHL₃ swaps L for the hydrogen of Si–H", "what_changes": "the ligand L", "here": "NMe₂"}, {"series": "on Si(100)-(2×1), with one H on each dimer atom: a precursor of Si swaps NMe₂ for the hydrogen of Si–H", "what_changes": "the rest of the precursor", "here": "SiH(NMe₂)₃"}], "method": {"slab": "The slab was cut from the bulk crystal, with 7 atomic layers and an H-capped back. The lowest 2 layers and their H are held. The cell has r²SCAN+rVV10's own lattice constants. This is the flat monohydride, whereas a wafer that was last cleaned in HF is rougher and richer in H. For this record DFT relaxed all but the 32 held atoms of the slab's 80 (Si₅₆H₂₄), in a periodic cell of 10.87 by 10.87 Å at 90° (1.18 nm²) that is 30 Å high. Any DFT that went into making the slab beforehand, as for its lattice constants, was done in our DFT code, another plane-wave PAW code.", "dft": "Plane-wave PAW DFT in VASP 6.6.1, with a cutoff of 500 eV, a 2×2 mesh of k-points shifted from Γ by 0.5 and 0.5 of a step, Gaussian smearing of 0.01 eV and a dipole correction. Each gas is one molecule in a box, at the same cutoff. The PAW datasets are VASP's C_GW_new, H_GW, N_GW_new and Si, whose projectors are applied in real space on slabs. Structures were converged on r²SCAN+rVV10's own forces, to 0.03 eV/Å unless a doubt says otherwise, by our optimiser, in which a learned potential only chooses the next point. Each energy is then a single point from a fresh start, with its total moment held at a whole number. Where a closed shell on a slab had orbitals that polarise easily, or a narrow gap, a start with opposed moments was tried too, and a triplet if that won, if the gap was narrow or, in r²SCAN+rVV10, if one atom had filled and empty levels close together. A molecule with a small gap was tried at other total moments. Other methods began from r²SCAN+rVV10's moments, and on a slab kept an open shell's total. The lowest state is given, and that search can miss a lower one. The values in HSE06-D3(BJ), rev-vdW-DF2 and RPBE are such single points on r²SCAN+rVV10's structures, and not those methods' own minima or saddles. RPBE has no dispersion term, so can put a state that dispersion binds, as it does a large adsorbed molecule, far too high. Short launches in RPBE start each run, seed its spins, and print the charges of r²SCAN+rVV10's orbitals, which they then hold still. Their energies and forces, of which VASP can warn, aren't used.", "search": "Paths were searched with the potential PET-MAD (PET-MAD-S 1.6, learned from r²SCAN without spin), with D3(BJ) added. From 2 choices of reacting atoms it relaxed 224 poses with the bonds half made, tried to climb from 32 of them to saddles, and drove the bonds from 20 other starts, and found 34 paths, repeats included. A second learned potential made 172 further searches for saddles and relaxed 200 poses of the adsorbed gas. 6 of the lowest paths were then tried in DFT. The record gives one that runs downhill from the gas if there is one, and otherwise the lowest, preferring those without side reactions. Each saddle has a negative curvature in DFT, and was followed down on both sides. A lower path, or another reaction altogether, may exist. Any barrier between the gas and the path's start wasn't searched for in DFT.", "clusters": "A value “on a cluster” is the slab's in HSE06-D3(BJ), plus the named method's less HSE06-D3(BJ)'s on C6H29N3Si5, which is cut from each structure around the reacting atoms, with H on its 8 cut bonds. A gas is its own cluster. Those runs are PySCF's, all-electron and scalar-relativistic (X2C), with density fitting and no counterpoise correction. The functionals are in x2c-TZVPPall with added diffuse functions, and the VV10 and rVV10 terms are evaluated on densities that were converged without them. Whatever the cluster leaves out, such as most of a molecule's binding by dispersion, stays the hybrid's. As a test of the cut, the change from r²SCAN+rVV10 to HSE06-D3(BJ) in the barrier differs by 0.08 eV between cluster and slab, or 6% of that value. In six other cases, ωB97M-V's values on a cluster lay a mean 0.07 eV (6%) from its values on the whole slab in our DFT code, mostly binding more, and 0.19 eV (25%) for one adsorption.", "zero_point_terms": "They are harmonic, from the vibrations of 19 atoms at and around the reacting bonds, with all the others held. Each is for r²SCAN+rVV10's own states, and needn't suit a method whose value is between others. None is given for a value whose free molecule isn't wholly among those atoms. DFT's are from central differences of 0.03 Å, which soften the turning of an X–H, so that a free H₂'s or HF's reads up to about 200i cm⁻¹. "}, "known_errors": ["This sort of step hasn't been checked against measurements. Where 17 of our saddles' energies from the gas were set against experiments, mostly for small molecules on silicon and metals, r²SCAN+rVV10 was off by 0.38 eV on average (70% of their mean size), and too low in 16. On the same structures the error was 0.30 eV (55%) in rev-vdW-DF2, 0.28 eV (51%) in RPBE. These checks, and any counts of repeated searches, are from calculations in our DFT code, another code. On our DFT code's structures for 81 cases, VASP's barriers and energies differed from that code's by a mean 0.016 eV in r²SCAN+rVV10 (1.4% of their mean size), by 0.009 eV or less in HSE06-D3(BJ) and RPBE (under 1%), and by 0.031 eV in rev-vdW-DF2 (3%). In the 38 quickest of 64 cases that were repeated whole, r²SCAN+rVV10's values differed by a median 0.013 eV (1%). But three of those searches ended with another path or site, and had values up to fourfold, or 1.5 eV, apart.", "In 97 random steps of this kind, searched with one potential, a second search with twice the tries found a path more than 0.1 eV lower, or one with no barrier, in 16, where barriers averaged 0.9 eV. Three slower ones hadn't ended, and neither search can find a mechanism that wasn't among its routes.", "In our DFT code, a finer k-mesh moved barriers and reaction energies by under 0.01 eV on average (under 1%), and by 0.17 eV at most.", "Energies are electronic ones, extrapolated to no smearing, with no zero-point, thermal or entropy terms and no spin–orbit coupling. They hold for this slab and coverage, and the slab's size wasn't varied for this case."], "reacting_bonds": {"site_and_mechanism": "at a SiH bonded to three Si", "bonds_to_form": ["Si55–N84", "Si81–H79"], "bonds_to_break": ["Si55–H79"], "bonds_free_to_break_or_stay": ["Si81–N84"]}, "outcome": "Two saddles were found on the path.", "values": [{"quantity": "barrier", "definition": "The energy of saddle 2 less that of the adsorbed complex. It's the path's largest rise from a minimum to a later saddle. The path itself starts 0.08 eV above the latter, and no barrier between those two was calculated. In ωB97M-V on a cluster, another of the path's saddles or minima gives a larger value, which is the one given.", "eV": {"r²SCAN+rVV10": 1.21, "HSE06-D3(BJ)": 1.18, "rev-vdW-DF2": 1.11, "RPBE": 1.85, "ωB97M-V on a cluster": 1.19}}, {"quantity": "saddle's energy from the gas", "definition": "The energy of saddle 2 less that of the reactants apart. It's negative where the saddle lies below the gas's level. In ωB97M-V on a cluster, another of the path's saddles or minima gives a larger value, which is the one given.", "eV": {"r²SCAN+rVV10": 0.64, "HSE06-D3(BJ)": 0.5, "rev-vdW-DF2": 0.53, "RPBE": 2.25, "ωB97M-V on a cluster": 0.55}, "agreement": "The slab's 3 methods with dispersion agree on the sign, and span 0.14 eV, or 22% of r²SCAN+rVV10's value. RPBE, without dispersion, has the same sign as r²SCAN+rVV10."}, {"quantity": "reverse barrier", "definition": "The energy of saddle 2 less that of the path's end. It's the largest such rise on the way back from the path's end. In ωB97M-V on a cluster, another of the path's saddles or minima gives a larger value, which is the one given.", "eV": {"r²SCAN+rVV10": 0.85, "HSE06-D3(BJ)": 0.85, "rev-vdW-DF2": 0.81, "RPBE": 1.56, "ωB97M-V on a cluster": 0.85}}, {"quantity": "largest rise", "definition": "Each method's own largest rise from one state to a later one, between the reactants and the products, among the states that it calculated. In r²SCAN+rVV10 it's from the adsorbed complex to saddle 2.", "eV": {"r²SCAN+rVV10": 1.21, "HSE06-D3(BJ)": 1.18, "rev-vdW-DF2": 1.11, "RPBE": 2.25, "ωB97M-V on a cluster": 1.19}}, {"quantity": "adsorption energy", "definition": "The energy of the adsorbed complex less that of the reactants apart. It's negative where the gas binds, before it reacts. Only places near the reacting sites were searched.", "eV": {"r²SCAN+rVV10": -0.57, "HSE06-D3(BJ)": -0.67, "rev-vdW-DF2": -0.59, "RPBE": 0.41, "ωB97M-V on a cluster": -0.65}, "agreement": "The slab's 3 methods with dispersion agree on the sign, and span 0.10 eV, or 18% of r²SCAN+rVV10's value. RPBE, without dispersion, has the opposite sign to r²SCAN+rVV10."}, {"quantity": "reaction energy", "definition": "The energy of the products apart less that of the reactants apart. It's negative where the step releases energy. The surface after was relaxed from this path's end, and may not be in its lowest form.", "eV": {"r²SCAN+rVV10": 0.14, "HSE06-D3(BJ)": 0.08, "rev-vdW-DF2": 0.08, "RPBE": 0.29, "ωB97M-V on a cluster": 0.12}, "agreement": "The slab's 3 methods with dispersion agree on the sign, and span 0.06 eV, or 43% of r²SCAN+rVV10's value. RPBE, without dispersion, has the same sign as r²SCAN+rVV10."}, {"quantity": "reaction energy before anything leaves", "definition": "The energy of the path's end less that of the reactants apart.", "eV": {"r²SCAN+rVV10": -0.21, "HSE06-D3(BJ)": -0.35, "rev-vdW-DF2": -0.28, "RPBE": 0.69, "ωB97M-V on a cluster": -0.3}, "agreement": "The slab's 3 methods with dispersion agree on the sign, and span 0.14 eV, or 67% of r²SCAN+rVV10's value. RPBE, without dispersion, has the opposite sign to r²SCAN+rVV10."}, {"quantity": "desorption energy of what leaves", "definition": "The energy of the products apart less that of the path's end. It includes the surface's relaxation afterwards, and no barrier to it was searched for.", "eV": {"r²SCAN+rVV10": 0.36, "HSE06-D3(BJ)": 0.42, "rev-vdW-DF2": 0.36, "RPBE": -0.39, "ωB97M-V on a cluster": 0.43}, "agreement": "The slab's 3 methods with dispersion agree on the sign, and span 0.06 eV, or 17% of r²SCAN+rVV10's value. RPBE, without dispersion, has the opposite sign to r²SCAN+rVV10."}], "notes": ["A separate search over sites and conformers found no product of this equation alone that lies more than 0.05 eV below this path's.", "No rate is given, since the barrier or the vibrations that were calculated don't support one.", "HSE06-D3(BJ)'s exact exchange is on VASP's coarser grid (PRECFOCK = Fast). "], "states": {"about": "All of these are r²SCAN+rVV10's, unless a key names another method. An atom's number is its place in the cell, and a bonded neighbour is any atom within about 1.3 times the sum of the covalent radii, which at a saddle can be a mere contact. Energies count from the surface before the step, with any arriving gas far away. An imaginary wavenumber is from DFT's curvature along a direction that the optimiser's model gave, so its size is roughly a lower limit. Stiff vibrations are the harmonic ones above 1300 cm⁻¹, of the atoms around the reacting bonds alone. A slab's gap and edges are those of the whole thin slab at its k-points, surface states and underside included, so they aren't the material's own. Those points omit Γ, so they can overstate even the slab's gap, and serve only to compare states. Where a molecule has no bound empty level, its LUMO is a state of its box. The dipole is the whole cell's, and is positive where its positive end is on top. Bader's charges are left out where their basins were doubtful, and on a slab with covalent bonds between like atoms, where their signs can mislead. Hirshfeld's are on another scale, and are usually several times smaller. ", "in_order": [{"state": "the surface before the step", "is": "a minimum", "lengths_Å": {"Si55–H79": 1.49}, "stiff_vibrations_per_cm": [2152, 2159], "bonded_neighbours_Å": {"Si55": "H79 1.49, Si47 2.35, Si42 2.36, Si54 2.41", "H79": "Si55 1.49"}, "hirshfeld_charges_e": {"Si55": 0.07, "H79": -0.07}, "gap_eV": {"r²SCAN+rVV10": 1.69, "HSE06-D3(BJ)": 2.12}, "band_edges_from_the_vacuum_eV": {"r²SCAN+rVV10": {"highest_filled": -5.26, "lowest_empty": -3.56}, "HSE06-D3(BJ)": {"highest_filled": -5.5, "lowest_empty": -3.38}}, "dipole_e_Å": 0.04}, {"state": "the arriving gas", "is": "a molecule of SiC₆H₁₉N₃", "lengths_Å": {"Si81–N84": 1.71}, "bonded_neighbours_Å": {"Si81": "H82 1.49, N84 1.71, N102 1.72, N93 1.72", "N84": "C85 1.45, C83 1.45, Si81 1.71"}, "hirshfeld_charges_e": {"Si81": 0.41, "N84": -0.18}, "homo_lumo_gap_eV": {"r²SCAN+rVV10": 4.68, "HSE06-D3(BJ)": 5.06}}, {"state": "the adsorbed complex", "is": "a minimum off the path, the lowest that was found with the gas whole, which may lie at another site", "energy_eV": -0.57, "lengths_Å": {"Si81–N84": 1.72, "Si81–H79": 3.02, "Si81–H74": 3.06}, "bonded_neighbours_Å": {"H74": "Si50 1.49", "H79": "Si55 1.49", "Si81": "H82 1.49, N102 1.71, N93 1.71, N84 1.72", "N84": "C83 1.45, C85 1.45, Si81 1.72"}, "hirshfeld_charges_e": {"H74": -0.06, "H79": -0.06, "Si81": 0.41, "N84": -0.17}, "gap_eV": {"r²SCAN+rVV10": 1.67, "HSE06-D3(BJ)": 2.12}, "dipole_e_Å": 0.25}, {"state": "the path's start", "is": "a minimum", "energy_eV": -0.49, "lengths_Å": {"Si55–N84": 4.0, "Si81–H79": 2.96, "Si55–H79": 1.49, "Si81–N84": 1.71}}, {"state": "saddle 1", "is": "a saddle", "energy_eV": 0.61, "lengths_Å": {"Si55–N84": 2.29, "Si81–H79": 2.3, "Si55–H79": 1.53, "Si81–N84": 1.81}, "angles_deg": {"H79–Si55–N84": 72, "Si81–N84–Si55": 98, "Si55–H79–Si81": 108, "N84–Si81–H79": 68}, "bonded_neighbours_Å": {"Si55": "H79 1.53, N84 2.29, Si42 2.39, Si54 2.43, Si47 2.47", "H79": "Si55 1.53", "Si81": "H82 1.48, N102 1.72, N93 1.72, N84 1.81", "N84": "C83 1.47, C85 1.48, Si81 1.81, Si55 2.29"}, "hirshfeld_charges_e": {"Si55": 0.11, "H79": -0.1, "Si81": 0.41, "N84": -0.12}, "gap_eV": {"r²SCAN+rVV10": 1.55, "HSE06-D3(BJ)": 1.97}, "dipole_e_Å": 0.66}, {"state": "intermediate 1", "is": "a minimum", "energy_eV": 0.56, "lengths_Å": {"Si55–N84": 1.97, "Si81–H79": 1.99, "Si55–H79": 1.63, "Si81–N84": 1.88}}, {"state": "saddle 2", "is": "a saddle", "energy_eV": 0.64, "lengths_Å": {"Si55–N84": 1.85, "Si81–H79": 1.59, "Si55–H79": 2.24, "Si81–N84": 2.09}, "angles_deg": {"H79–Si55–N84": 66, "Si81–N84–Si55": 102, "Si55–H79–Si81": 106, "N84–Si81–H79": 74}, "bonded_neighbours_Å": {"Si55": "N84 1.85, Si42 2.38, Si47 2.39, Si54 2.42", "H79": "Si81 1.59", "Si81": "H82 1.50, H79 1.59, N93 1.75, N102 1.77, N84 2.09", "N84": "C83 1.47, C85 1.48, Si55 1.85, Si81 2.09"}, "hirshfeld_charges_e": {"Si55": 0.15, "H79": -0.11, "Si81": 0.33, "N84": -0.1}, "gap_eV": {"r²SCAN+rVV10": 1.52, "HSE06-D3(BJ)": 2.11}, "dipole_e_Å": 0.26}, {"state": "the path's end", "is": "a minimum", "energy_eV": -0.21, "lengths_Å": {"Si55–N84": 1.73, "Si81–H79": 1.48, "Si55–H79": 4.0, "Si81–N84": 3.53}, "bonded_neighbours_Å": {"Si55": "N84 1.73, Si42 2.37, Si47 2.38, Si54 2.41", "H79": "Si81 1.48", "Si81": "H79 1.48, H82 1.49, N102 1.71, N93 1.72", "N84": "C83 1.45, C85 1.45, Si55 1.73"}, "hirshfeld_charges_e": {"Si55": 0.15, "H79": -0.08, "Si81": 0.36, "N84": -0.17}, "gap_eV": {"r²SCAN+rVV10": 1.56, "HSE06-D3(BJ)": 2.03}, "dipole_e_Å": 0.35}, {"state": "the surface after the step", "is": "a minimum", "lengths_Å": {"Si55–N84": 1.73}, "bonded_neighbours_Å": {"Si55": "N84 1.73, Si42 2.36, Si47 2.39, Si54 2.41", "N84": "C83 1.45, C85 1.45, Si55 1.73"}, "hirshfeld_charges_e": {"Si55": 0.15, "N84": -0.18}, "gap_eV": {"r²SCAN+rVV10": 1.6, "HSE06-D3(BJ)": 2.05}, "band_edges_from_the_vacuum_eV": {"r²SCAN+rVV10": {"highest_filled": -4.89, "lowest_empty": -3.29}, "HSE06-D3(BJ)": {"highest_filled": -5.17, "lowest_empty": -3.12}}, "dipole_e_Å": 0.23}, {"state": "the leaving gas", "is": "a molecule of SiC₄H₁₄N₂", "lengths_Å": {"Si81–H79": 1.49}, "stiff_vibrations_per_cm": [2155, 2168], "bonded_neighbours_Å": {"H79": "Si81 1.49", "Si81": "H79 1.49, H82 1.49, N102 1.71, N93 1.71"}, "hirshfeld_charges_e": {"H79": -0.1, "Si81": 0.37}, "homo_lumo_gap_eV": {"r²SCAN+rVV10": 4.99, "HSE06-D3(BJ)": 5.34}}]}, "structures": {"about": "Positions in Å of the reacting groups and the atoms that hold them, with the vacuum along +z. The slab is periodic in its plane, so two bonded atoms may be printed a cell apart. The minima and saddles are r²SCAN+rVV10's.", "the path's start": "Si42 6.87 9.44 13.73; Si47 9.60 12.16 13.72; Si54 10.37 8.66 14.93; Si55 8.67 10.37 14.94; H79 8.33 10.76 16.33; Si81 6.38 11.41 18.46; H82 5.85 11.30 17.06; C83 8.12 13.34 17.63; N84 7.92 12.15 18.43; C85 9.11 11.72 19.12; H86 8.46 14.19 18.24; H87 7.18 13.63 17.14; H88 8.87 13.18 16.84; H89 8.89 10.90 19.80; H90 9.55 12.55 19.71; H91 9.89 11.38 18.41; C92 7.48 8.88 18.77; N93 6.55 9.89 19.23; C94 5.57 9.37 20.16; H95 8.17 9.29 18.03; H96 6.96 8.02 18.31; H97 8.08 8.48 19.61; H98 4.98 8.55 19.72; H99 4.88 10.15 20.47; H100 6.06 8.97 21.07; C101 5.50 13.06 20.50; N102 5.23 12.41 19.24; C103 3.83 12.46 18.86; H104 4.99 12.57 21.35; H105 5.17 14.11 20.48; H106 6.58 13.04 20.70; H107 3.48 13.51 18.79; H108 3.69 12.00 17.88; H109 3.18 11.95 19.58", "saddle 1": "Si42 6.89 9.45 13.70; Si47 9.55 12.12 13.86; Si54 10.40 8.66 14.93; Si55 8.59 10.25 15.17; H79 7.97 9.39 16.26; Si81 6.91 10.79 17.75; H82 5.98 10.66 16.59; C83 8.22 12.98 16.83; N84 8.41 11.54 17.06; C85 9.67 11.29 17.78; H86 8.22 13.54 17.78; H87 7.27 13.16 16.33; H88 9.03 13.37 16.21; H89 9.78 10.23 18.00; H90 9.71 11.86 18.71; H91 10.52 11.60 17.16; C92 8.09 8.28 18.54; N93 7.24 9.44 18.76; C94 6.26 9.12 19.79; H95 8.85 8.45 17.77; H96 7.51 7.40 18.21; H97 8.60 8.01 19.47; H98 5.66 8.24 19.51; H99 5.58 9.96 19.96; H100 6.77 8.89 20.74; C101 6.75 12.47 19.94; N102 6.13 11.96 18.73; C103 4.72 12.29 18.64; H104 6.24 12.10 20.84; H105 6.71 13.57 19.97; H106 7.80 12.17 20.00; H107 4.57 13.37 18.65; H108 4.30 11.90 17.71; H109 4.15 11.86 19.48", "saddle 2": "Si42 6.85 9.45 13.82; Si47 9.58 12.12 13.73; Si54 10.38 8.65 14.96; Si55 8.67 10.35 15.06; H79 7.78 8.96 16.57; Si81 6.96 9.88 17.57; H82 5.85 10.15 16.60; C83 8.00 12.54 16.66; N84 8.40 11.13 16.72; C85 9.59 10.98 17.58; H86 7.72 12.87 17.66; H87 7.12 12.64 16.01; H88 8.80 13.19 16.28; H89 9.76 9.92 17.79; H90 9.41 11.50 18.52; H91 10.49 11.39 17.12; C92 7.83 7.36 18.55; N93 7.02 8.55 18.70; C94 6.15 8.41 19.85; H95 8.50 7.45 17.69; H96 7.21 6.46 18.39; H97 8.44 7.18 19.45; H98 5.55 7.49 19.77; H99 5.46 9.26 19.92; H100 6.71 8.35 20.79; C101 7.14 11.31 20.02; N102 6.49 11.11 18.75; C103 5.39 12.01 18.57; H104 6.43 11.24 20.86; H105 7.61 12.31 20.09; H106 7.92 10.56 20.19; H107 5.69 13.07 18.59; H108 4.90 11.83 17.61; H109 4.63 11.88 19.36", "the path's end": "Si42 6.88 9.45 13.75; Si47 9.58 12.13 13.72; Si54 10.39 8.63 14.94; Si55 8.69 10.33 15.00; H79 7.42 8.40 18.27; Si81 6.12 8.94 18.72; H82 5.47 9.86 17.74; C83 7.30 11.90 16.68; N84 8.25 10.80 16.61; C85 9.22 10.83 17.70; H86 6.86 11.95 17.68; H87 6.49 11.74 15.97; H88 7.76 12.88 16.46; H89 9.90 9.98 17.62; H90 8.68 10.75 18.66; H91 9.81 11.76 17.72; C92 5.59 6.19 18.61; N93 5.19 7.52 18.99; C94 3.77 7.63 19.29; H95 6.66 6.16 18.41; H96 5.07 5.83 17.71; H97 5.38 5.47 19.42; H98 3.15 7.38 18.42; H99 3.53 8.66 19.59; H100 3.49 6.97 20.11; C101 7.00 9.48 21.27; N102 6.30 9.95 20.09; C103 5.68 11.24 20.26; H104 6.32 9.37 22.13; H105 7.79 10.18 21.57; H106 7.46 8.51 21.08; H107 6.42 12.02 20.48; H108 5.14 11.53 19.36; H109 4.96 11.24 21.10"}, "run_times": ["search for the step's paths with the learned potential PET-MAD and D3(BJ) (109 atoms): 5,175 s on 16 vCPUs (AMD EPYC).", "first guesses at the step's saddles with the learned potential PET-MAD and D3(BJ) (109 atoms): 462 s on 16 vCPUs (AMD EPYC).", "searches for saddles and their ends with a learned potential, and not DFT, 3 runs (109 atoms): 28 to 431 s each on one shared H100.", "relaxations with a learned potential, and not DFT, 2 runs (88 to 109 atoms): 22 to 28 s each on one shared H100.", "checks of the proposed structures with the learned potential PET-MAD and D3(BJ), 2 runs (109 atoms): 103 to 322 s each on 8 vCPUs (AMD EPYC, Intel Xeon).", "search for the lowest product with the learned potential PET-MAD and D3(BJ) (109 atoms): 437 s on 16 vCPUs (Intel Xeon).", "single points of a molecule or a capped cluster in HSE06-D3(BJ), ωB97M-V, r²SCAN+rVV10, in a triple-zeta basis, in PySCF, 4 runs (14 to 29 atoms): 55 to 279 s each on 8 vCPUs (AMD EPYC, Intel Xeon).", "single points of a molecule or a capped cluster in HSE06-D3(BJ), ωB97M-V, r²SCAN+rVV10, in a triple-zeta basis, in PySCF, 4 runs (43 atoms): 436 to 548 s each on 16 vCPUs (AMD EPYC, Intel Xeon)."]}